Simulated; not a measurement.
{"property": "the formation energy and dipole of a step, from a vicinal face", "crystal": "fcc Al", "terrace": "(111)", "step": "the A step (close-packed, with a square microfacet)", "vicinal_face": "(112)", "PBEsol_sizes_ang": {"terraces' width": 6.56, "step's period": 2.84, "step's height": 2.32}, "series": ["The A step (close-packed, with a square microfacet) on Al(111), by the terraces' width", "The A step (close-packed, with a square microfacet) between (111) terraces, on the (112) faces of fcc crystals, by the crystal"], "method": "Plane-wave PAW DFT in VASP 6.6.1, in r²SCAN+rVV10, PBEsol, RPBE and LDA, with the dataset Al (made for PBE), a cutoff of 400 eV and 0.6 eV of first-order Methfessel–Paxton smearing, from which the energies are extrapolated to none. In rVV10, b is 11.95. PBEsol relaxed the atoms, keeping their symmetry, until no force passed 0.008 eV/Å, with rough real-space projectors and 128 k-points in the whole zone. Each method's energy is a single point on that structure, stretched to the method's own bulk lattice, on 374 k-points in PBEsol and as dense a mesh in the others. Each slab's energy includes a small correction for the truncation of its Ewald sum. The runs have no spin. There is no spin–orbit, zero-point or thermal term. No reconstruction was tried, though some real faces and edges have one.", "definitions": "A vicinal face is a regular staircase of terraces and steps, each one layer high. The step's energy is the face's energy less that of its terraces, for each period or length of step, so it includes the steps' interaction at this spacing. The terraces' part is read from a straight line through the energies of relaxed flat slabs of 6 to 16 layers, whose single points have 1521 k-points, at as many Al atoms for the area projected on the terrace. That fit, and the mean that gives the terrace's work function, weight the thicker slabs more. The dipole is the fall in the work function from the flat terrace's, times the face's area for each period of step and the vacuum's permittivity, and is positive with its positive end outward. Each slab was cut from the bulk crystal with a centre of inversion, so that its two faces are alike, and no atom is held. Lengths are in Å, and atoms are listed from the outermost in. Neighbours are those within 3.41 Å as cut. An atom's move and the mean change in its distances to them are from the slab as cut.", "known_errors": "This method missed our check against 13 measured step energies, some of which are free energies at high temperature. r²SCAN+rVV10's median error was 17% (PBEsol 11%, LDA 14%, RPBE 41%), within our mark of 20%, but only 61% of clearly different pairs came in the right order, where we asked for 80%. Its eight values on Cu, Ag, Pt and Pb were all within 20%, and two on TiN(100) within 31%. On Nb(110) it was five times the measured value, whose surface probably held oxygen. Its dipoles were 28% under the measured one on Cu(111), and 76% under on Pt(111). In PBEsol tests, steps' energies on Cu(111), Cu(100), Ru(0001), Mo(110) and Ir(111) stayed within ±1.5% in slabs 16 to 24 Å thick. Al's were up to 17% higher at 18 Å than at 24 Å with a denser k-mesh and wider smearing, and their dipoles were up to 3.5 times as large, or of the other sign. From 24 to 36 Å, four of Al's then stayed within ±3%, though their dipoles still moved by 10 to 28%. One on Ir(110) varied by ±9% from 18 to 30 Å, one on Pb(100) by ±10% from 18 to 24 Å, and one on Pb(111) by ±13% from 18 to 36 Å. On wide terraces of Cu and Ag, a k-mesh 1.7 times as dense each way moved them by 1 to 3%. Relaxing in each method moved those on Cu, Ru, Mo and TiN(100) by at most 0.5%. None of 13 steps found a lower structure when shaken in a cell twice as long.", "step_energy_meV_per_period": {"r²SCAN+rVV10": 265, "PBEsol": 244, "RPBE": 201, "LDA": 238}, "step_energy_meV_per_ang": {"r²SCAN+rVV10": 94.3, "PBEsol": 85.9, "RPBE": 69.9, "LDA": 84.2}, "agreement": "The methods agree on its sign, and their range is 27% of their mean.", "changes_in_PBEsol's_energy_per_period_in_numerical_checks": {"a slab about 18 Å thick in place of 24": "+16 meV (6%)", "a k-mesh about 1.25 times as coarse each way": "-1 meV (0%)", "the two flat slabs of the nearest thicknesses in place of the line through all": "-2 meV (1%)"}, "vicinal_face's_surface_energy_J_per_m2": {"r²SCAN+rVV10": 1.248, "PBEsol": 1.109, "RPBE": 0.862, "LDA": 1.113}, "vicinal_face's_work_function_eV": {"r²SCAN+rVV10": 4.25, "PBEsol": 4.18, "RPBE": 4.08, "LDA": 4.29}, "step_dipole_debye_per_period": {"r²SCAN+rVV10": -0.055, "PBEsol": -0.044, "RPBE": -0.055, "LDA": -0.044}, "change_in_PBEsol's_dipole_on_the_thinner_slab": "-0.010 debye (22%)", "in_PBEsol": {"missing_neighbours_per_period_beyond_the_terraces'": 2.0, "estimate_from_the_terrace's_energy_and_square_roots_of_neighbour_counts_meV_per_period": 315, "fall_in_the_step's_energy_by_relaxation_meV_per_period": 24, "slab": {"face": "(112)", "atoms": {"Al": 28}, "thickness_in_the_terrace's_layers": 10.5, "cell_ang": [[2.84, 0.0, 0.0], [0.0, 6.956, 0.0], [0.0, 0.0, 34.1]], "upper_face's_atoms_that_lack_neighbours": ["Al at 0.71 3.46 28.05; 7 neighbours; moved by +0.00 -0.02 -0.07; bonds -1.0%", "Al at 2.13 1.19 27.27; 9 neighbours; moved by +0.00 +0.03 -0.03; bonds -0.7%", "Al at 0.71 5.82 26.59; 10 neighbours; moved by +0.00 +0.02 +0.12; bonds +0.7%"]}}, "terrace's_surface_energy_J_per_m2": {"r²SCAN+rVV10": 1.091, "PBEsol": 0.966, "RPBE": 0.746, "LDA": 0.974}, "terrace's_work_function_eV": {"r²SCAN+rVV10": 4.14, "PBEsol": 4.1, "RPBE": 3.98, "LDA": 4.21}, "bulk_lattices_ang": {"r²SCAN+rVV10": {"a": 3.983}, "PBEsol": {"a": 4.016}, "RPBE": {"a": 4.061}, "LDA": {"a": 3.99}}, "run_times": ["r²SCAN+rVV10 fit of a bulk lattice, in VASP (1 atoms): 88 s on 16 vCPUs (AMD EPYC).", "PBEsol fit of a bulk lattice, in VASP (1 atoms): 15 s on 16 vCPUs (AMD EPYC).", "RPBE fit of a bulk lattice, in VASP (1 atoms): 16 s on 16 vCPUs (Intel Xeon).", "LDA fit of a bulk lattice, in VASP (1 atoms): 16 s on 16 vCPUs (AMD EPYC).", "PBEsol relaxation of a slab, in VASP, 13 runs (6 to 28 atoms): 80 to 439 s each on 16 vCPUs (AMD EPYC, Intel Xeon).", "r²SCAN+rVV10 single point of a slab, in VASP, 14 runs (6 to 28 atoms): 150 to 3,707 s each on 16 vCPUs (AMD EPYC, Intel Xeon).", "PBEsol single point of a slab, in VASP, 14 runs (6 to 28 atoms): 47 to 510 s each on 16 vCPUs (AMD EPYC, Intel Xeon).", "RPBE single point of a slab, in VASP, 13 runs (6 to 28 atoms): 39 to 906 s each on 16 vCPUs (AMD EPYC, Intel Xeon).", "LDA single point of a slab, in VASP, 12 runs (6 to 28 atoms): 32 to 574 s each on 16 vCPUs (AMD EPYC, Intel Xeon)."]}